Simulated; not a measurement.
{"formula": "CuFe2F8·2H2O", "space_group": "C2/c", "property": "magnetic ground state among collinear orders", "method": {"name": "r²SCAN+U (U = 2.5 eV on Fe)", "program": "dft", "known_error": "On oxides and halides with a U in our tests, it told rightly whether a magnet has a net moment or is an antiferromagnet in 158 of 184, missed measured ordered moments by 0.3 μB on average, and gave an order to 10 of 11 that really have none. Its competing phases and elements may have used any of our builds. Put on one zero, their energies agreed within 0.13 meV per atom in nine of ten, but about one magnetic run in fifty ended in another state."}, "notes": ["The moments are spins alone, and a site's is that within a sphere whose radius is about 0.4 of its atom's shortest bond.", "A label such as F5 counts that element's sites, in the structure's order."], "caution": "Some of these results are doubtful; see the notes after them.", "values": {"magnetic_order": "antiferromagnetic", "kind_of_order_is_decided_in_this_method": true, "net_moment_μB_per_formula_unit": 0.0, "site_moments_μB": {"Cu": [0.76, -0.76], "Fe": [4.06, -4.06], "F5": [0.1, -0.1]}, "list_of_orders": [{"order": "the ground state's order (spins opposed in all of the Cu–Fe pairs at 3.58 Å, all of the Fe–Fe pairs at 3.76 Å and all at 6.55 Å)", "energy_meV_per_magnetic_atom": -86}, {"order": "spins opposed in half of the Cu–Fe pairs at 3.58 Å, all of the Fe–Fe pairs at 3.76 Å and all at 6.55 Å", "energy_meV_per_magnetic_atom": -75}, {"order": "spins opposed in half of the Cu–Fe pairs at 3.58 Å, all of the Fe–Fe pairs at 3.76 Å and none at 6.55 Å", "energy_meV_per_magnetic_atom": -75}, {"order": "Cu opposed to Fe (spins opposed in all of the Cu–Fe pairs at 3.58 Å, none of the Fe–Fe pairs at 3.76 Å and none at 6.55 Å)", "energy_meV_per_magnetic_atom": -22}, {"order": "parallel spins", "energy_meV_per_magnetic_atom": 0}]}, "structure": {"cell": {"a": 7.521, "b": 7.523, "c": 13.001, "beta": 90.26}, "sites": [["Cu", "4c", 0.25, 0.25, 0], ["Fe", "8f", 0.2497, 0.0578, 0.2528], ["O", "8f", 0.0041, 0.2647, 0.4914], ["H", "8f", 0.0782, 0.1753, 0.4577], ["H", "8f", 0.0788, 0.3373, 0.5364], ["F", "4e", 0, 0.1176, 0.25], ["F", "4e", 0, 0.5027, 0.25], ["F", "8f", 0.1923, 0.1908, 0.7418], ["F", "8f", 0.2499, 0.4255, 0.8956], ["F", "8f", 0.246, 0.0496, 0.4]], "relaxed_in": "r²SCAN+U (U = 2.5 eV on Fe)", "starting_structure": "a measured one from the Crystallography Open Database"}, "ground_state": {"method": "r²SCAN+U", "program": "dft", "energy_above_hull_meV_per_atom": 0}, "notes_on_the_results": {"notes": ["By their coarse meshes of k-points, the list's energies can be several meV off.", "Spins are opposed in all of the Cu–Fe pairs at 3.59 Å and in all of the Fe–Fe pairs at 3.76 Å. The pairs that F bridges at over 140° are Fe–F–Fe at 3.76 Å (153 to 155°), all opposed.", "This is the lowest state found from 17 collinear starts. The list's distances and energies, per Cu or Fe atom, are from rougher runs with fewer k-points, on the structure relaxed from parallel spins. With the two compared states relaxed and with the full k-points, this state lies 89 meV per Cu or Fe atom below parallel spins. The list leaves out further states.", "The crystal has moments on Cu, which has no U, and in our tests on such compounds the gap in r²SCAN+U was typically a third of HSE06's."]}}